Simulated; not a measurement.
{"formula": "HgCl", "space_group": "I4/mmm", "property": "relaxed structure and ground state", "method": {"name": "B3LYP", "program": "dft", "in_general": "The crystal is relaxed with density functional theory in a plane-wave PAW code, using B3LYP, a hybrid functional that was fitted to molecules, with a fifth of exact exchange, with spin. DFT starts from a learned potential's guess (PET-MAD or PET-OMat) where that lies near the starting structure, and from the starting structure too where the guess goes far. A few collinear magnetic orders are tried wherever a moment survives, and the relaxation keeps the starting symmetry unless such an order lowers it. All this is at 0 K, for perfectly ordered crystals, without zero-point energy, spin–orbit coupling, a Hubbard U or long-range dispersion forces. Here r²SCAN relaxes each crystal first and searches its magnetic orders. B3LYP then relaxes it again on a coarser k-mesh, and its energy is corrected to the usual mesh by the change that r²SCAN shows between the two. In HSE06, where we tested it, that leaves an error of about 2 meV per atom in an insulator, and up to 20 in a metal. Where both functionals give a crystal no moments and a gap of over 0.15 eV, and r²SCAN shows that the coarser mesh displaces its structure, that is corrected in the same way."}, "caution": "Some of these results are doubtful; see the notes after them.", "structure": {"cell": {"a": 4.908, "c": 11.139}, "sites": [["Hg", "4e", 0, 0, 0.1165], ["Cl", "4e", 0, 0, 0.3342]], "relaxed_in": "B3LYP", "starting_structure": "a measured one from the Crystallography Open Database", "before_relaxation": {"space_group": "I4/mmm", "cell": {"a": 4.479, "c": 10.905}, "sites": [["Hg", "4e", 0, 0, 0.119], ["Cl", "4e", 0, 0, 0.3356]]}}, "values": {"volume_Å3_per_atom": 33.54, "density_g_per_cm3": 5.84, "formation_energy_eV_per_atom": -0.589, "band_gap_eV": 4.31, "least_direct_gap_eV": 4.53, "magnetic_order": "none"}, "measured": ["Measured at an unlisted temperature: a = 4.479 Å and c = 10.905 Å (Calos et al., Zeitschrift für Kristallographie 187, 305, 1989; COD 9008395). The relaxed volume is 22.6% larger. In the measured cell, the relaxed fractional coordinates put every atom within 0.03 Å of its measured place."], "notes_on_the_results": {"notes": ["Relaxed HgCl: space group I4/mmm, 4 atoms in the primitive cell, 33.54 Å³ per atom, 5.84 g/cm³", "Neighbours: Hg has 1 Cl at 2.43 Å and 1 Hg at 2.60 Å (Cl–Hg–Hg 180°) [4 more Cl at 3.51 Å]. Cl has 1 Hg at 2.43 Å.", "The strongest bonds, judged by their lengths, form separate Hg₂Cl₂ groups, and the shortest contact between those is Hg–Cl at 3.51 Å.", "Formation energy: −0.589 eV per atom, from solid Hg (space group R-3m) and Cl₂ molecules.", "Magnetism: no moments.", "r²SCAN had relaxed the crystal to 28.24 Å³ per atom.", "Band gap (B3LYP): 4.31 eV, indirect, from the zone-boundary point k = (0.5, 0, 0.5) to a point near k = (0, 0, 0.67). The least direct gap is 4.53 eV, at a point near k = (0, 0, 0.73). On this structure r²SCAN's gap is 3.36 eV, and its least direct gap is 3.66 eV. Here k is in the reciprocal axes of the conventional cell."], "on_the_method": {"caveats": ["Its layers, chains or molecules are all but unbound in this functional, so its volume probably depends on where the relaxation stopped."]}}, "run_times": {"this_calculation": ["r²SCAN single point, 3 runs (4 atoms): from 3 s (32 k-points) to 7 s (75 k-points, spin-polarised) on 4 vCPUs (Intel Xeon), summing to 16 s.", "r²SCAN relaxation, 2 runs (4 atoms): 17 s (75 k-points, 7 steps) and 36 s (400 k-points, 2 steps) on 4 vCPUs (Intel Xeon).", "B3LYP relaxation, 2 runs (4 atoms, 32 k-points): 17 s (2 steps) and 4.2 min (7 steps) on 16 vCPUs (Intel Xeon).", "r²SCAN single point with band energies, 3 runs (4 atoms, 75 k-points): from 3 s (bands at 31 k-points) to 8 s (bands at 56 k-points) on 4 vCPUs (Intel Xeon), summing to 14 s.", "B3LYP single point with band energies (4 atoms, 75 k-points, bands at 3 k-points): 14 s on 16 vCPUs (Intel Xeon).", "Together these used 80 vCPU-minutes."]}}